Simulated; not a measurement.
{"formula": "KSn2(PO4)3", "space_group": "R-3", "property": "Seebeck coefficient against doping and temperature", "of": {"carriers": "electrons"}, "method": {"name": "Boltzmann equation at a constant relaxation time, on HSE06's bands with spin–orbit coupling, as our own script fitted them to its levels and r²SCAN's", "program": "The DFT code and BoltzTraP2 26.3.1", "known_error": "In our only tests with gaps over 1 eV in r²SCAN, on three oxides and TiCoSb, whose gaps reach 2.2 eV, it fell short of all 14 measured coefficients, typically by a third."}, "notes": ["BoltzTraP2 interpolated the bands from 62 k-points that symmetry leaves distinct, and misses further points near the edges by about 3 meV.", "Each mass is that of one parabolic band with as many electrons and the same conductivity or Seebeck coefficient.", "The values without an axis are for grains of all orientations side by side.", "While one sign of carrier conducts, the coefficient depends on how the relaxation time changes with energy, and not on its length. The second set of values has scattering in proportion to the density of states, which in doped crystals missed measurements by more, nearly always falling short, and sometimes had the wrong sign.", "The highest power factor is sought among the dopings of 10¹⁷ to 10²¹ per cm³ that give the coefficient the carriers' own sign, and leave the Fermi level within 0.5 eV of the gap.", "Doping only moves the Fermi level in the static crystal's bands, which is crude at 10²¹ per cm³. Phonon drag and polarons are left out, and whether the crystal can be so doped or so heated isn't calculated.", "The remaining notes are on the crystal's structure and ground state.", "The gap in r²SCAN is typically 20 to 30% too narrow, by our tests."], "caution": "Some of these results are doubtful; see the notes after them.", "structure": {"cell": {"a": 8.362, "c": 23.667}, "sites": [["K", "3a", 0, 0, 0], ["K", "3b", 0, 0, 0.5], ["Sn", "6c", 0, 0, 0.1478], ["Sn", "6c", 0, 0, 0.3462], ["P", "18f", 0.0002, 0.29, 0.2505], ["O", "18f", 0.0261, 0.2134, 0.1947], ["O", "18f", 0.032, 0.8298, 0.0926], ["O", "18f", 0.0762, 0.8582, 0.3995], ["O", "18f", 0.085, 0.8556, 0.7025]], "relaxed_in": "r²SCAN", "starting_structure": "a measured one from the Crystallography Open Database"}, "values": {"net_doping_per_cm3": [1e+18, 1e+19, 1e+20, 1e+21], "seebeck_coefficient_microvolt_per_K": {"300 K": [-410, -219, -72, null], "600 K": [-501, -305, -130, null], "900 K": [-555, -358, -173, null]}, "seebeck_coefficient_with_scattering_by_density_of_states_microvolt_per_K": {"300 K": [-360, -175, -47, null], "600 K": [-451, -257, -91, null], "900 K": [-503, -307, -127, null]}, "seebeck_coefficient_by_axis_microvolt_per_K": {"a": {"300 K": [-410, -219, -72, null], "600 K": [-501, -305, -129, null], "900 K": [-554, -357, -172, null]}, "c": {"300 K": [-410, -219, -72, null], "600 K": [-501, -305, -130, null], "900 K": [-555, -358, -174, null]}}, "conductivity_over_relaxation_time_1e18_per_ohm_m_s": {"300 K": [0.053, 0.52, 5.0, null], "600 K": [0.051, 0.51, 4.9, null], "900 K": [0.049, 0.49, 4.8, null]}, "conductivity_over_relaxation_time_by_axis_1e18_per_ohm_m_s": {"a": {"300 K": [0.051, 0.5, 4.8, null], "600 K": [0.049, 0.49, 4.7, null], "900 K": [0.047, 0.47, 4.6, null]}, "c": {"300 K": [0.057, 0.57, 5.4, null], "600 K": [0.055, 0.55, 5.3, null], "900 K": [0.053, 0.53, 5.2, null]}}, "fermi_level_above_the_conduction_band_bottom_eV": {"300 K": [-0.06, 0.01, 0.14, null], "600 K": [-0.17, -0.05, 0.13, null], "900 K": [-0.31, -0.12, 0.1, null]}, "conductivity_mass_in_electron_masses": {"300 K": [0.53, 0.54, 0.56, null], "600 K": [0.55, 0.55, 0.57, null], "900 K": [0.57, 0.57, 0.59, null]}, "seebeck_mass_in_electron_masses": {"300 K": [0.52, 0.52, 0.54, null], "600 K": [0.53, 0.53, 0.54, null], "900 K": [0.54, 0.54, 0.54, null]}, "highest_power_factor_over_relaxation_time_1e10_W_per_m_K2_s": {"300 K": 3.0, "600 K": 8.2, "900 K": 15}, "doping_at_that_power_factor_per_cm3": {"300 K": 3e+19, "600 K": 9e+19, "900 K": 2e+20}, "seebeck_coefficient_at_that_power_factor_microvolt_per_K": {"300 K": -130, "600 K": -134, "900 K": -136}, "gap_of_these_bands_eV": 5.8}, "ground_state": {"method": "r²SCAN", "program": "dft", "energy_above_hull_meV_per_atom": 0, "magnetic_order": "none"}, "notes_on_the_results": {"notes": ["The bands are r²SCAN's, corrected by a fit to HSE06's own levels at 34 k-points. Near the edges the fit misses a point that is left out of it by about 1 meV, on average.", "The bands have a gap of 5.80 eV, against a gap of 4.64 eV in r²SCAN with spin–orbit coupling.", "Within 0.3 eV of their bottom, the conduction bands have minima at Γ (one valley).", "A null Seebeck coefficient at one doping is where the Fermi level would lie over 0.5 eV beyond the gap, which wasn't calculated."]}, "run_times": {"this_property": ["r²SCAN+SOC single point with band energies, 6 runs (36 atoms, 25 k-points): from 9 s (bands at 4 k-points) to 2.2 min (bands at 59 k-points) on 16 vCPUs, summing to 3.9 min.", "Gaussian-process model of a hybrid's correction to the bands, 3 runs: 1 s each on 4 vCPUs (AMD EPYC), summing to 3 s.", "HSE06+SOC single point with band energies, 5 runs (36 atoms, 2×2×2 k-mesh, bands at 6 k-points, light settings): 2.5 to 4.3 min each on 32 vCPUs (Intel Xeon), summing to 16 min.", "BoltzTraP2, band interpolation and Boltzmann transport (36 atoms, 20 bands, 62 irreducible k-points): 3 s on 4 vCPUs (AMD EPYC).", "BoltzTraP2, band interpolation and search for valleys (36 atoms, 20 bands, 62 irreducible k-points): 1 s on 4 vCPUs (AMD EPYC).", "Together these used 9.5 vCPU-hours."]}}